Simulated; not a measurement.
{"material": "amorphous Hf₈₇Sc₈Si₅ oxide", "family": "amorphous high-κ oxides", "design": {"base": "Hf", "second": "Si", "second_percent": 5, "third": "Sc", "third_percent": 8, "fourth": null, "fourth_percent": 0, "nitrogen": 0}, "nominal_atomic_percent": {"Hf": 29.39, "O": 66.22, "Sc": 2.7, "Si": 1.69}, "method": "One cell of this glass, which learned potentials quenched from the melt and DFT then relaxed. One cell's values scatter about the glass's. Springs kept the hot anions from pairing. So fast a quench leaves more disorder than a real glass has, and the composition may really crystallise or unmix. VASP then calculated the cells in r²SCAN+rVV10 at one k-point, without spin. A cell counts as relaxed if no force is over 0.15 eV/Å. A learned potential proposes how the ions follow a strain or a field, and directions in which it slides are pinned. That can leave one cell's modulus a fifth too high. The moduli are Voigt's averages, an upper bound. Neighbours are counted within 1.32 times the cation's usual distance to its three nearest anions, and their means are over the cations. The mean bond length averages each kind of bond's median. The formation energy is from the elements' crystals and molecules, whose runs had their own cutoff and k-meshes, with no correction. The electrons' responses are plain r²SCAN's. The spectrum is of independent electrons on a finer mesh, with the empty bands raised by HSE06's shift. Tauc's line is fitted where α is 30,000 to 200,000 per cm, and no gap is given where it ends well below the cells' lowest transitions. The index is at 633 nm, from ε∞ in a finite field, with that spectrum's dispersion.", "check_against_measurements": {"summary": "Against measurements on dense films and bulk glasses of oxides and oxynitrides, this method's mean error, and its root-mean-square error in a change, were: density 1% low and 5% (45 cases); Young's modulus 18% low and 21% (29 cases); index 1% high and 3% (34 cases); dielectric constant κ 3% low and 37% (76 cases); Tauc gap 13% low and 23% (31 cases, and 1 with no value). Over amorphous materials of all sorts, they were 1% high and 2% for 50 bond lengths, and 1% high and 13% for 53 coordination numbers. No formation energy or thermal conductivity was compared.", "properties": {"density": {"bar": "met", "least_change_taken_as_resolved": "12%"}, "Young's modulus": {"bar": "missed, with an error in a change of 21% (23% among films), against a bar of 11% and 64% for predicting no change", "least_change_taken_as_resolved": "26%"}, "refractive index": {"bar": "missed, with an error in a change of 4.1% among films, against a bar of 3.5% and 19% for predicting no change", "least_change_taken_as_resolved": "7%"}, "dielectric constant κ": {"bar": "missed, with an error in a change of 37% (45% among films), against a bar of 15% and 90% for predicting no change", "least_change_taken_as_resolved": "57%"}, "Tauc gap": {"bar": "missed, with an error in a change of 23%, against a bar of 9% and 39% for predicting no change", "least_change_taken_as_resolved": "26%"}, "mean bond length": {"bar": "missed, with an error in a change of 2.7% among films, against a bar of 2% and 22% for predicting no change", "least_change_taken_as_resolved": "4%"}, "mean coordination number": {"bar": "missed, with an error in a change of 13% (15% among films), against a bar of 10% and 69% for predicting no change", "least_change_taken_as_resolved": "17%"}}}, "atoms_in_the_cell": {"Hf": 29, "O": 65, "Sc": 2, "Si": 2}, "density_g_per_cm3": 8.957, "youngs_modulus_gpa": 133.572, "mean_coordination": 6.303, "mean_bond_length_angstrom": 2.099, "formation_energy_ev_per_atom": -3.673, "static_dielectric_constant": 21.362, "refractive_index": 2.085, "tauc_gap_ev": 5.483, "bulk_modulus_gpa": 123.36, "shear_modulus_gpa": 50.613, "electronic_dielectric_constant": 4.224, "hse06_gap_between_levels_at_gamma_ev": 5.536, "failures": [], "structure_from_the_learned_potential": {"cubic_cell_side_angstrom": 10.599, "positions_angstrom": {"Hf": [[3.902, 3.202, 9.191], [3.4, 3.32, 5.368], [7.406, 0.045, 9.931], [3.58, 7.12, 6.507], [9.795, 9.206, 5.722], [5.877, 4.832, 1.17], [8.006, 6.794, 3.645], [2.136, 8.373, 3.734], [8.467, 3.34, 9.145], [5.21, 9.798, 1.692], [6.251, 1.94, 3.83], [0.455, 0.766, 8.812], [3.53, 9.953, 9.355], [5.071, 6.743, 3.795], [6.316, 4.776, 6.485], [1.117, 3.364, 0.823], [2.718, 10.415, 6.138], [8.546, 3.043, 1.666], [0.702, 1.725, 3.745], [5.903, 1.592, 7.279], [6.793, 8.086, 7.771], [9.532, 6.076, 7.106], [0.159, 4.964, 4.225], [5.882, 9.605, 5.347], [8.917, 10.229, 2.58], [9.972, 8.508, 9.588], [3.078, 6.615, 1.234], [9.07, 1.797, 6.284], [1.237, 10.246, 1.154]], "O": [[9.139, 6.002, 5.142], [6.093, 9.996, 7.592], [1.929, 3.987, 4.292], [3.162, 6.787, 4.583], [9.145, 8.556, 3.764], [4.566, 0.682, 6.037], [1.3, 1.413, 10.505], [10.043, 7.95, 7.541], [7.66, 1.473, 8.34], [5.846, 0.002, 3.626], [2.269, 2.148, 2.148], [10.355, 0.916, 1.977], [7.813, 1.862, 0.207], [9.881, 3.334, 0.087], [5.026, 1.2, 1.799], [9.45, 10.57, 9.771], [4.526, 1.314, 8.941], [6.604, 5.59, 4.612], [2.019, 3.843, 9.682], [8.072, 1.56, 2.988], [10.022, 9.022, 1.233], [4.244, 5.466, 2.403], [5.652, 2.973, 5.614], [9.982, 0.09, 7.069], [10.13, 2.917, 5.063], [1.244, 8.965, 5.535], [4.314, 5.453, 10.287], [6.708, 3.569, 2.483], [7.994, 3.543, 6.928], [10.297, 2.46, 7.99], [2.907, 3.205, 7.355], [7.894, 8.608, 9.339], [10.224, 6.795, 10.338], [0.65, 5.268, 6.316], [7.514, 6.167, 7.446], [3.778, 9.201, 4.872], [5.611, 3.611, 8.187], [5.474, 9.756, 10.232], [3.368, 8.872, 7.57], [7.312, 9.97, 1.355], [2.756, 6.075, 8.13], [1.627, 10.288, 3.175], [4.199, 3.268, 0.737], [1.523, 5.362, 1.307], [3.437, 7.778, 10.13], [4.125, 8.102, 2.401], [7.233, 1.023, 5.616], [4.329, 5.134, 6.029], [1.723, 8.077, 1.678], [0.784, 6.796, 3.669], [3.267, 10.21, 0.769], [9.814, 4.823, 8.571], [7.415, 4.385, 10.557], [2.268, 0.498, 7.997], [10.505, 3.387, 2.627], [4.326, 2.796, 3.522], [9.822, 0.362, 4.566], [6.607, 6.404, 2.089], [5.155, 6.917, 8.271], [6.443, 8.252, 3.752], [5.447, 7.631, 5.972], [9.245, 5.616, 2.563], [1.233, 9.476, 9.703], [7.815, 8.741, 6.111], [2.126, 1.528, 5.211]], "Sc": [[1.108, 4.134, 7.91], [10.584, 6.896, 1.64]], "Si": [[3.888, 2.314, 2.022], [3.892, 6.56, 9.172]]}}, "structure_relaxed_by_dft": {"cubic_cell_side_angstrom": 10.566, "positions_angstrom": {"Hf": [[3.891, 3.161, 9.182], [3.408, 3.251, 5.361], [7.392, 0.083, 9.919], [3.518, 7.069, 6.483], [9.759, 9.163, 5.704], [5.853, 4.818, 1.162], [7.975, 6.775, 3.637], [2.122, 8.35, 3.7], [8.441, 3.343, 9.12], [5.211, 9.735, 1.69], [6.266, 1.945, 3.827], [0.467, 0.77, 8.775], [3.54, 9.904, 9.329], [5.046, 6.69, 3.804], [6.272, 4.801, 6.504], [1.123, 3.332, 0.827], [2.703, 10.38, 6.122], [8.531, 3.113, 1.668], [0.691, 1.722, 3.739], [5.889, 1.603, 7.246], [6.727, 8.071, 7.752], [9.511, 6.062, 7.082], [0.179, 4.938, 4.218], [5.842, 9.573, 5.316], [8.894, 10.221, 2.579], [9.923, 8.496, 9.554], [3.059, 6.579, 1.232], [9.044, 1.798, 6.28], [1.236, 10.203, 1.141]], "O": [[9.128, 6.01, 5.121], [6.03, 9.977, 7.508], [1.942, 3.953, 4.282], [3.128, 6.772, 4.56], [9.12, 8.534, 3.749], [4.516, 0.763, 5.981], [1.336, 1.404, 10.465], [10.028, 7.936, 7.509], [7.654, 1.466, 8.294], [5.886, 0.001, 3.597], [2.26, 2.115, 2.159], [10.34, 0.918, 1.96], [7.764, 1.905, 0.203], [9.861, 3.307, 0.081], [5.01, 1.16, 1.772], [9.427, 0.004, 9.758], [4.55, 1.286, 8.933], [6.597, 5.575, 4.621], [2.018, 3.832, 9.664], [8.081, 1.601, 2.968], [9.972, 8.99, 1.22], [4.223, 5.425, 2.399], [5.655, 3.003, 5.601], [9.973, 0.089, 7.046], [10.081, 2.936, 5.05], [1.245, 8.922, 5.521], [4.288, 5.411, 10.265], [6.668, 3.572, 2.488], [7.96, 3.555, 6.918], [10.274, 2.46, 7.96], [2.911, 3.186, 7.348], [7.864, 8.62, 9.284], [10.172, 6.768, 10.279], [0.675, 5.274, 6.292], [7.504, 6.182, 7.428], [3.774, 9.195, 4.842], [5.586, 3.605, 8.181], [5.475, 9.676, 10.185], [3.371, 8.83, 7.541], [7.3, 9.964, 1.347], [2.701, 6.037, 8.124], [1.601, 10.258, 3.174], [4.188, 3.239, 0.749], [1.496, 5.343, 1.297], [3.44, 7.743, 10.092], [4.094, 8.057, 2.406], [7.213, 1.04, 5.598], [4.29, 5.115, 5.989], [1.707, 8.053, 1.647], [0.774, 6.776, 3.633], [3.268, 10.148, 0.773], [9.797, 4.806, 8.544], [7.422, 4.419, 10.542], [2.292, 0.5, 7.98], [10.485, 3.381, 2.619], [4.32, 2.734, 3.525], [9.781, 0.364, 4.557], [6.569, 6.389, 2.09], [5.128, 6.806, 8.213], [6.411, 8.218, 3.743], [5.398, 7.596, 5.95], [9.188, 5.554, 2.538], [1.221, 9.446, 9.659], [7.778, 8.712, 6.093], [2.071, 1.518, 5.223]], "Sc": [[1.121, 4.139, 7.897], [10.529, 6.864, 1.613]], "Si": [[3.877, 2.272, 2.022], [3.869, 6.508, 9.142]]}}, "run_times": ["melt and quench on the learned potential PET-MAD-S 1.6 (with VASP's single points, to correct its pressure), 6 runs (98 to 101 atoms): 7,156 to 13,782 s each on 4 vCPUs (AMD EPYC).", "r²SCAN+rVV10 relaxation in VASP, 6 runs (98 to 101 atoms): 455 to 1,353 s each on 16 vCPUs (AMD EPYC).", "r²SCAN response to a field in VASP, 4 runs (98 to 101 atoms): 1,001 to 2,722 s each on 16 vCPUs (AMD EPYC, Intel Xeon).", "r²SCAN+rVV10 force constants in VASP, 4 runs (98 to 101 atoms): 554 to 1,169 s each on 16 vCPUs (AMD EPYC, Intel Xeon).", "r²SCAN+rVV10 elastic constants in VASP, 6 runs (98 to 101 atoms): 1,002 to 1,592 s each on 16 vCPUs (AMD EPYC, Intel Xeon).", "HSE06 levels in VASP, 4 runs (98 to 101 atoms): 250 to 500 s each on 16 vCPUs (AMD EPYC).", "r²SCAN optical spectrum in VASP, 4 runs (98 to 101 atoms): 351 to 869 s each on 16 vCPUs (AMD EPYC)."]}